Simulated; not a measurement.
{"title": "On α-cristobalite SiO₂(101) with 4.9 F per nm², Si(CH₃)₃(NMe₂) hands one NMe₂ to one Si atom, and leaves with one of the surface's halogen atoms", "sort": "barrier of a ligand exchange", "process": "A model of a step in thermal atomic layer etching. Materials and reagents are varied systematically, so this pair needn't be a known or workable etch.", "equation": "F* + Si(CH₃)₃(NMe₂) → NMe₂* + SiF(CH₃)₃", "notation": "A star marks what is bound to the surface. Each gas is the one written molecule, though some would condense or form dimers, as those of Al and Ga do strongly. NMe₂ is dimethylamide.", "surface": "α-cristobalite SiO₂(101) with 4.9 F per nm². The reacting atom is one of the top Si atoms, chosen for its bonds to F. It starts with 3 O and 1 F as neighbours, of which 1 F is terminal. Only paths that hand the ligand to that atom were searched.", "series": [{"series": "On fluorides and fluorinated surfaces, Si(CH₃)₃(NMe₂) hands one NMe₂ to a metal atom, and leaves with one of the surface's halogen atoms", "what_changes": "the surface", "here": "α-cristobalite SiO₂(101) with 4.9 F per nm²"}, {"series": "On α-cristobalite SiO₂(101) with 4.9 F per nm², a reagent hands one NMe₂ to one Si atom, and leaves with one of the surface's halogen atoms", "what_changes": "the reagent", "here": "Si(CH₃)₃(NMe₂)"}, {"series": "On α-cristobalite SiO₂(101) with 4.9 F per nm², Si(CH₃)₃L hands one L to one Si atom, and leaves with one of the surface's halogen atoms", "what_changes": "the ligand L", "here": "NMe₂"}], "method": {"slab": "The slab was cut from the bulk crystal, with two sheets of tetrahedra. Its lowest layers are held at the bulk's places, and their cut bonds are capped with H. Its top was annealed with the learned potential PET-MAD-S 1.6, and r²SCAN+rVV10 then chose among several forms. For this record DFT relaxed all but the 40 held atoms of the slab's 104 (Si₃₂H₈O₅₆F₈), in a periodic cell of 12.86 by 12.86 Å at 99° (1.63 nm²) that is 25 Å high.", "dft": "Plane-wave PAW DFT, with a cutoff of 570 eV (around which the plane waves fade out), the Γ point alone, Gaussian smearing of 0.02 eV and a dipole correction. Each gas is one molecule in a box, at the same cutoff. Structures were converged on r²SCAN+rVV10's own forces, to 0.03 eV/Å unless a doubt says otherwise, by our optimiser, in which a learned potential only chooses the next point. Each energy is then a single point with a search for lower electronic states, magnetic ones included. The values in HSE06-D3(BJ), rev-vdW-DF2, RPBE and ωB97M-V are such single points on r²SCAN+rVV10's structures, and not those methods' own minima or saddles. RPBE has no dispersion term, so can put a state that dispersion binds, as it does a large adsorbed molecule, far too high.", "search": "Paths were searched with the potential PET-MAD (PET-MAD-S 1.6, learned from r²SCAN without spin), with D3(BJ) added. From 1 choice of reacting atoms it relaxed 215 poses with the bonds half made, tried to climb from 29 of them to saddles, and drove the bonds from 20 other starts, and found 40 paths, repeats included. 3 of the lowest paths were then tried in DFT. The record gives one that runs downhill from the gas if there is one, and otherwise the lowest, preferring those without side reactions. Each saddle has a negative curvature in DFT, and was followed down on both sides. A lower path, or another reaction altogether, may exist. Any barrier between the gas and the path's start wasn't searched for in DFT. Where a path's products lie above its saddle, it was ranked mostly by their energy in the potential. The potential also searched for deeper bound states, from about 30 starts in which the ligand had already passed. By the potential, none was deep enough for its rise to the products to exceed the path's largest.", "clusters": "A value “on a cluster” is the slab's in ωB97M-V, plus the named method's less ωB97M-V's on C5H18FNO3Si2, which is cut from each structure around the reacting atoms, with H on its 3 cut bonds. A gas is its own cluster. Those runs are the DFT code's, all-electron and scalar-relativistic, with the functionals in x2c-TZVPPall with added diffuse functions, and with no counterpoise correction. CCSD(T) is on restricted Hartree–Fock orbitals, with a frozen core and frozen natural orbitals, in x2c-TZVPPall, and MP2 adds the step to x2c-QZVPPall with diffuse functions, without extrapolating. Whatever the cluster leaves out, such as most of a molecule's binding by dispersion, stays the hybrid's. As a test of the cut, the change from r²SCAN+rVV10 to ωB97M-V in the barrier differs by 0.01 eV between cluster and slab, or 0% of that value.", "zero_point_terms": "They are harmonic, from the vibrations of 12 atoms at and around the reacting bonds, with all the others held. None is given for a value whose free molecule isn't wholly among those atoms.", "warnings": "The optimiser's points go through the program's interface for dynamics, which can warn of a trajectory's energy whenever the search jumps to an unrelated structure. A real change of electronic state at a given structure shows against its single point, and is then listed as a doubt."}, "known_errors": ["This sort missed our check against the temperatures at which chlorosilanes begin to exchange Cl for F on fluoride powders, which tests only an order. Over 14 cases, the path's highest point over the free reagent in r²SCAN+rVV10 put 16 of 22 like pairs (73%) in the measured order, where the mark was 75% and chance gives 50%. No other reagent or sort of surface was tested. Si(CH₃)₄, which doesn't react, lay above SiCl₄ on 5 of the 5 fluorides that have both values, where the mark was 5 of 6. No single step's measured barrier was found.", "A search with twice the effort and another seed led DFT to a highest saddle or a product over 0.1 eV lower in 8 of 28 repeated cases (by up to 1.19 eV), and to another sort of outcome in 3. On bare oxides alone, it found a lower one in 4 of 7. A finer k-mesh changed 14 cases' energies by 0.003 eV on average (0.4% of their mean size), and by at most 0.01.", "Molecules and crystals passed our check of the changes between like cases, against measured or tabulated enthalpies, which include the vibrations that these energies lack. r²SCAN+rVV10's mean errors, with their shares of the enthalpies' mean size, were 0.17 eV (5%) for 19 sublimations of halides, 0.10 eV (9%) for 13 gaseous dimers and adducts, 0.31 eV (33%) for 9 gas reactions that each exchange two to four F for Cl (half of it from InF₃ alone) and 0.33 eV (35%) for 4 reactions that form gaseous acetylacetonates. In the first two groups its values mostly lie above the enthalpies. On r²SCAN+rVV10's structures the four shares were 4, 8, 50 and 52% in HSE06-D3(BJ); 11, 10, 39 and 46% in rev-vdW-DF2; 43, 42, 41 and 53% in RPBE; 4, 5, 35 and 24% in ωB97M-V.", "Energies are electronic ones, extrapolated to no smearing, with no zero-point, thermal or entropy terms and no spin–orbit coupling. They hold for this slab and coverage, and the slab's size wasn't varied for this case."], "reacting_bonds": {"site_and_mechanism": "Si goes to a terminal F of the same Si atom", "bonds_to_form": ["N118–Si82", "Si105–F102"], "bonds_to_break": ["Si105–N118"], "bonds_free_to_break_or_stay": ["F102–Si82"]}, "outcome": "Two saddles were found on the path.", "values": [{"quantity": "barrier", "definition": "The energy of saddle 2 less that of intermediate 1. It's the path's largest rise from a minimum to a later saddle. Each method takes its own largest such value, among the sound states that it calculated, so in RPBE it's from the path's start to saddle 2.", "eV": {"r²SCAN+rVV10": 1.2, "CCSD(T) on a cluster": 1.27, "HSE06-D3(BJ)": 1.21, "rev-vdW-DF2": 1.19, "RPBE": 1.82, "ωB97M-V": 1.21}, "agreement": "The slab's 4 methods with dispersion span 0.02 eV, or 2% of r²SCAN+rVV10's value.", "zero_point_term_to_add_eV": {"r²SCAN+rVV10": -0.03}}, {"quantity": "saddle's energy from the gas", "definition": "The energy of saddle 2 less that of the reactants apart. It's negative where the saddle lies below the gas's level.", "eV": {"r²SCAN+rVV10": 0.62, "CCSD(T) on a cluster": 0.71, "HSE06-D3(BJ)": 0.71, "rev-vdW-DF2": 0.74, "RPBE": 2.23, "ωB97M-V": 0.57}, "agreement": "The slab's 4 methods with dispersion agree on the sign, and span 0.17 eV, or 27% of r²SCAN+rVV10's value. RPBE, without dispersion, has the same sign as r²SCAN+rVV10."}, {"quantity": "reverse barrier", "definition": "The energy of saddle 2 less that of the path's end. It's the largest such rise on the way back from the path's end.", "eV": {"r²SCAN+rVV10": 1.47, "CCSD(T) on a cluster": 1.55, "HSE06-D3(BJ)": 1.6, "rev-vdW-DF2": 1.5, "RPBE": 2.14, "ωB97M-V": 1.46}, "agreement": "The slab's 4 methods with dispersion span 0.14 eV, or 10% of r²SCAN+rVV10's value.", "zero_point_term_to_add_eV": {"r²SCAN+rVV10": -0.03}}, {"quantity": "largest rise", "definition": "Each method's own largest rise from one state to a later one, between the reactants and the products, among the states that it calculated. In r²SCAN+rVV10 it's from intermediate 1 to saddle 2.", "eV": {"r²SCAN+rVV10": 1.2, "CCSD(T) on a cluster": 1.27, "HSE06-D3(BJ)": 1.21, "rev-vdW-DF2": 1.19, "RPBE": 2.23, "ωB97M-V": 1.21}, "agreement": "The slab's 4 methods with dispersion span 0.02 eV, or 2% of r²SCAN+rVV10's value.", "zero_point_term_to_add_eV": {"r²SCAN+rVV10": -0.03}}, {"quantity": "adsorption energy", "definition": "The energy of intermediate 1 less that of the reactants apart. It's negative where the gas binds, before it reacts. Only places near the reacting sites were searched.", "eV": {"r²SCAN+rVV10": -0.58, "CCSD(T) on a cluster": -0.56, "HSE06-D3(BJ)": -0.49, "rev-vdW-DF2": -0.45, "RPBE": 0.91, "ωB97M-V": -0.64}, "agreement": "The slab's 4 methods with dispersion agree on the sign, and span 0.19 eV, or 33% of r²SCAN+rVV10's value. RPBE, without dispersion, has the opposite sign to r²SCAN+rVV10."}, {"quantity": "reaction energy", "definition": "The energy of the products apart less that of the reactants apart. It's negative where the step releases energy. The surface after was relaxed from this path's end, and may not be in its lowest form.", "eV": {"r²SCAN+rVV10": -0.42, "CCSD(T) on a cluster": -0.4, "HSE06-D3(BJ)": -0.45, "rev-vdW-DF2": -0.41, "RPBE": -0.21, "ωB97M-V": -0.46}, "agreement": "The slab's 4 methods with dispersion agree on the sign, and span 0.05 eV, or 12% of r²SCAN+rVV10's value. RPBE, without dispersion, has the same sign as r²SCAN+rVV10."}, {"quantity": "reaction energy before anything leaves", "definition": "The energy of the path's end less that of the reactants apart.", "eV": {"r²SCAN+rVV10": -0.85, "CCSD(T) on a cluster": -0.84, "HSE06-D3(BJ)": -0.89, "rev-vdW-DF2": -0.75, "RPBE": 0.09, "ωB97M-V": -0.9}, "agreement": "The slab's 4 methods with dispersion agree on the sign, and span 0.15 eV, or 18% of r²SCAN+rVV10's value. RPBE, without dispersion, has the opposite sign to r²SCAN+rVV10."}, {"quantity": "desorption energy of what leaves", "definition": "The energy of the products apart less that of the path's end. It includes the surface's relaxation afterwards, and no barrier to it was searched for.", "eV": {"r²SCAN+rVV10": 0.43, "CCSD(T) on a cluster": 0.44, "HSE06-D3(BJ)": 0.44, "rev-vdW-DF2": 0.34, "RPBE": -0.3, "ωB97M-V": 0.44}, "agreement": "The slab's 4 methods with dispersion agree on the sign, and span 0.10 eV, or 23% of r²SCAN+rVV10's value. RPBE, without dispersion, has the opposite sign to r²SCAN+rVV10."}], "notes": ["No rate is given, since the barrier or the vibrations that were calculated don't support one."], "states": {"about": "All of these are r²SCAN+rVV10's, unless a key names another method. An atom's number is its place in the cell, and a bonded neighbour is any atom within about 1.3 times the sum of the covalent radii, which at a saddle can be a mere contact. Energies count from the surface before the step, with any arriving gas far away. An imaginary wavenumber is from DFT's curvature along a direction that the optimiser's model gave, so its size is a lower limit. A slab's gap and edges are those of the whole thin slab at its k-points, surface states and underside included, so they aren't the material's own. Where a molecule has no bound empty level, its LUMO is a state of its box. The dipole is the whole cell's, and is positive where its positive end is on top.", "in_order": [{"state": "the surface before the step", "is": "a minimum", "lengths_Å": {"F102–Si82": 1.57}, "bonded_neighbours_Å": {"Si82": "F102 1.57, O86 1.61, O80 1.61, O58 1.62", "F102": "Si82 1.57"}, "bader_charges_e": {"Si82": 3.37, "F102": -0.86}, "gap_eV": {"r²SCAN+rVV10": 7.07, "HSE06-D3(BJ)": 8.23}, "band_edges_from_the_vacuum_eV": {"r²SCAN+rVV10": {"highest_filled": -9.39, "lowest_empty": -2.32}, "HSE06-D3(BJ)": {"highest_filled": -10.29, "lowest_empty": -2.06}}, "dipole_e_Å": -1.07}, {"state": "the arriving gas", "is": "a molecule of SiC₅H₁₅N", "lengths_Å": {"Si105–N118": 1.74}, "bonded_neighbours_Å": {"Si105": "N118 1.74, C114 1.87, C110 1.87, C106 1.88", "N118": "C120 1.45, C119 1.45, Si105 1.74"}, "bader_charges_e": {"Si105": 3.02, "N118": -1.51}, "homo_lumo_gap_eV": {"r²SCAN+rVV10": 4.76, "HSE06-D3(BJ)": 5.12}}, {"state": "the path's start", "is": "a minimum", "energy_eV": -0.45, "lengths_Å": {"N118–Si82": 3.46, "Si105–F102": 3.44, "Si105–N118": 1.74, "F102–Si82": 1.57}, "bonded_neighbours_Å": {"Si82": "F102 1.57, O86 1.61, O80 1.61, O58 1.62", "F102": "Si82 1.57", "Si105": "N118 1.74, C114 1.86, C110 1.87, C106 1.87", "N118": "C119 1.45, C120 1.45, Si105 1.74"}, "bader_charges_e": {"Si82": 3.37, "F102": -0.87, "Si105": 3.01, "N118": -1.51, "sum over the atoms from the gas": 0.03}, "gap_eV": {"r²SCAN+rVV10": 3.02, "HSE06-D3(BJ)": 3.96}, "dipole_e_Å": -0.87}, {"state": "saddle 1", "is": "a saddle", "energy_eV": -0.41, "lengths_Å": {"N118–Si82": 2.78, "Si105–F102": 3.2, "Si105–N118": 1.78, "F102–Si82": 1.58}, "angles_deg": {"Si105–N118–Si82": 111, "F102–Si82–N118": 69, "N118–Si105–F102": 56, "Si82–F102–Si105": 100}, "imaginary_wavenumber_per_cm": 49, "bonded_neighbours_Å": {"Si82": "F102 1.58, O86 1.61, O80 1.62, O58 1.64", "F102": "Si82 1.58", "Si105": "N118 1.78, C114 1.86, C110 1.87, C106 1.87", "N118": "C119 1.46, C120 1.47, Si105 1.78"}, "bader_charges_e": {"Si82": 3.36, "F102": -0.88, "Si105": 3.0, "N118": -1.47}, "gap_eV": {"r²SCAN+rVV10": 3.88, "HSE06-D3(BJ)": 4.83}, "dipole_e_Å": -0.64}, {"state": "intermediate 1", "is": "a minimum", "energy_eV": -0.58, "lengths_Å": {"N118–Si82": 2.07, "Si105–F102": 2.93, "Si105–N118": 1.85, "F102–Si82": 1.62}, "bonded_neighbours_Å": {"Si82": "F102 1.62, O86 1.64, O80 1.64, O58 1.71, N118 2.07", "F102": "Si82 1.62", "Si105": "N118 1.85, C110 1.86, C114 1.86, C106 1.87", "N118": "C119 1.49, C120 1.49, Si105 1.85, Si82 2.07"}, "bader_charges_e": {"Si82": 3.35, "F102": -0.88, "Si105": 2.97, "N118": -1.52}, "gap_eV": {"r²SCAN+rVV10": 6.09, "HSE06-D3(BJ)": 7.03}, "dipole_e_Å": -0.13}, {"state": "saddle 2", "is": "a saddle", "energy_eV": 0.62, "lengths_Å": {"N118–Si82": 1.84, "Si105–F102": 1.86, "Si105–N118": 2.12, "F102–Si82": 1.94}, "angles_deg": {"Si105–N118–Si82": 102, "F102–Si82–N118": 74, "N118–Si105–F102": 69, "Si82–F102–Si105": 108}, "imaginary_wavenumber_per_cm": 106, "bonded_neighbours_Å": {"Si82": "O80 1.63, O58 1.65, O86 1.66, N118 1.84, F102 1.94", "F102": "Si105 1.86, Si82 1.94", "Si105": "F102 1.86, C110 1.87, C106 1.89, C114 1.89, N118 2.12", "N118": "C119 1.48, C120 1.49, Si82 1.84, Si105 2.12"}, "bader_charges_e": {"Si82": 3.33, "F102": -0.89, "Si105": 2.99, "N118": -1.52}, "gap_eV": {"r²SCAN+rVV10": 4.9, "HSE06-D3(BJ)": 5.78}, "dipole_e_Å": -0.39}, {"state": "the path's end", "is": "a minimum", "energy_eV": -0.85, "lengths_Å": {"N118–Si82": 1.68, "Si105–F102": 1.62, "Si105–N118": 5.23, "F102–Si82": 5.14}, "bonded_neighbours_Å": {"Si82": "O80 1.63, O86 1.63, O58 1.64, N118 1.68", "F102": "Si105 1.62", "Si105": "F102 1.62, C106 1.86, C110 1.86, C114 1.86", "N118": "C120 1.45, C119 1.45, Si82 1.68"}, "bader_charges_e": {"Si82": 3.32, "F102": -0.88, "Si105": 3.06, "N118": -1.59}, "gap_eV": {"r²SCAN+rVV10": 4.19, "HSE06-D3(BJ)": 5.18}, "dipole_e_Å": -0.38}, {"state": "the surface after the step", "is": "a minimum", "lengths_Å": {"N118–Si82": 1.68}, "bonded_neighbours_Å": {"Si82": "O80 1.63, O86 1.63, O58 1.63, N118 1.68", "N118": "C119 1.46, C120 1.46, Si82 1.68"}, "bader_charges_e": {"Si82": 3.32, "N118": -1.59}, "gap_eV": {"r²SCAN+rVV10": 4.21, "HSE06-D3(BJ)": 5.2}, "band_edges_from_the_vacuum_eV": {"r²SCAN+rVV10": {"highest_filled": -6.09, "lowest_empty": -1.88}, "HSE06-D3(BJ)": {"highest_filled": -6.82, "lowest_empty": -1.62}}, "dipole_e_Å": -0.66}, {"state": "the leaving gas", "is": "a molecule of SiC₃H₉F", "lengths_Å": {"Si105–F102": 1.61}, "bonded_neighbours_Å": {"F102": "Si105 1.61", "Si105": "F102 1.61, C110 1.86, C106 1.86, C114 1.86"}, "bader_charges_e": {"F102": -0.88, "Si105": 3.06}, "homo_lumo_gap_eV": {"r²SCAN+rVV10": 7.31, "HSE06-D3(BJ)": 7.63}}]}, "structures": {"about": "Positions in Å of the reacting groups and the atoms that hold them, with the vacuum along +z. The minima and saddles are r²SCAN+rVV10's. The slab is periodic in its plane, so two bonded atoms may be printed a cell apart.", "the path's start": "O58 3.65 1.57 11.64; O80 2.15 3.56 12.42; Si82 3.47 2.70 12.78; O86 4.76 3.67 12.83; F102 3.28 1.95 14.14; Si105 4.90 3.48 16.76; C106 5.54 4.56 18.15; H107 6.31 4.05 18.73; H108 5.98 5.49 17.77; H109 4.73 4.84 18.84; C110 6.34 3.08 15.64; H111 6.07 2.34 14.88; H112 6.72 3.96 15.12; H113 7.17 2.67 16.22; C114 4.18 1.91 17.45; H115 3.41 2.09 18.20; H116 3.75 1.28 16.67; H117 4.98 1.33 17.94; N118 3.67 4.31 15.84; C119 3.97 5.63 15.34; C120 2.26 4.14 16.13; H121 5.04 5.72 15.11; H122 3.72 6.43 16.05; H123 3.41 5.83 14.42; H124 2.04 3.12 16.44; H125 1.90 4.83 16.91; H126 1.67 4.35 15.23", "saddle 1": "O58 3.68 1.68 11.55; O80 2.14 3.52 12.48; Si82 3.48 2.69 12.83; O86 4.78 3.65 12.84; F102 3.33 1.63 13.99; Si105 4.54 3.32 16.42; C106 4.73 4.52 17.85; H107 5.40 4.11 18.60; H108 5.14 5.48 17.53; H109 3.77 4.72 18.34; C110 6.18 3.18 15.55; H111 6.17 2.41 14.77; H112 6.50 4.11 15.09; H113 6.95 2.90 16.28; C114 4.02 1.66 17.09; H115 3.14 1.74 17.73; H116 3.81 0.94 16.30; H117 4.84 1.26 17.70; N118 3.30 3.94 15.30; C119 3.46 5.37 15.03; C120 1.93 3.65 15.71; H121 4.50 5.60 14.81; H122 3.14 6.00 15.87; H123 2.85 5.65 14.16; H124 1.80 2.58 15.85; H125 1.64 4.17 16.64; H126 1.23 3.97 14.93", "saddle 2": "O58 3.80 1.42 12.02; O80 2.34 3.59 12.36; Si82 3.51 2.68 13.04; O86 4.90 3.54 12.77; F102 2.20 1.48 13.83; Si105 2.68 1.20 15.60; C106 2.26 2.06 17.23; H107 2.13 1.26 17.96; H108 3.01 2.75 17.62; H109 1.30 2.58 17.18; C110 4.31 0.29 15.67; H111 4.83 0.27 14.70; H112 4.99 0.74 16.39; H113 4.15 -0.75 15.95; C114 1.33 -0.12 15.66; H115 0.33 0.32 15.74; H116 1.33 -0.78 14.80; H117 1.49 -0.73 16.56; N118 3.58 2.97 14.85; C119 4.90 3.27 15.43; C120 2.69 4.13 15.13; H121 5.65 2.56 15.09; H122 4.83 3.22 16.52; H123 5.22 4.28 15.15; H124 1.66 3.90 14.89; H125 2.76 4.38 16.19; H126 3.00 5.00 14.55", "the path's end": "O58 3.69 1.56 11.80; O80 2.23 3.67 12.36; Si82 3.46 2.75 12.89; O86 4.82 3.67 12.85; F102 0.96 -1.25 14.92; Si105 1.05 -2.34 16.12; C106 -0.60 -2.35 16.95; H107 -0.61 -3.03 17.80; H108 -0.86 -1.35 17.32; H109 -1.39 -2.67 16.26; C110 2.40 -1.77 17.26; H111 3.37 -1.76 16.75; H112 2.21 -0.77 17.64; H113 2.49 -2.44 18.12; C114 1.46 -3.98 15.36; H115 0.73 -4.26 14.60; H116 2.45 -3.98 14.90; H117 1.46 -4.77 16.12; N118 3.08 2.18 14.42; C119 3.92 1.22 15.11; C120 2.10 2.80 15.30; H121 4.67 0.80 14.43; H122 3.32 0.40 15.50; H123 4.46 1.70 15.94; H124 1.46 3.50 14.76; H125 1.45 2.02 15.73; H126 2.59 3.33 16.12"}, "run_times": ["search for a molecule's low forms with the learned potential OrbMol-v2, 2 runs (14 to 22 atoms): 22 to 108 s each on 8 vCPUs (AMD EPYC).", "search for the step's paths with the learned potential PET-MAD and D3(BJ) (126 atoms): 3,559 s on 16 vCPUs (AMD EPYC).", "r²SCAN+rVV10 relaxation, with the learned potential PET-MAD choosing the steps, 7 runs (104 to 126 atoms): 36 to 92 s each on 16 vCPUs (AMD EPYC, Intel Xeon).", "r²SCAN+rVV10 single point, with a search for lower electronic states, 12 runs (104 to 126 atoms): 45 to 139 s each on 16 vCPUs (AMD EPYC, AMD EPYC 9755, Intel Xeon).", "r²SCAN+rVV10 relaxation of a molecule in the DFT code, with the learned potential PET-MAD choosing the steps, 3 runs (14 to 22 atoms): 24 to 84 s each on 8 vCPUs (AMD EPYC, Intel Xeon).", "r²SCAN+rVV10 single point of a molecule in the DFT code, with a search for lower electronic states, 5 runs (14 to 22 atoms): 28 to 99 s each on 8 vCPUs (AMD EPYC, Intel Xeon).", "r²SCAN+rVV10 search for saddles and their ends in the DFT code, with the learned potential PET-MAD choosing the steps (126 atoms): 2,760 s on 16 vCPUs (Intel Xeon).", "rev-vdW-DF2 single point of a molecule in the DFT code, with a search for lower electronic states, 4 runs (14 to 22 atoms): 25 to 68 s each on 8 vCPUs (AMD EPYC, Intel Xeon).", "RPBE single point of a molecule in the DFT code, with a search for lower electronic states, 4 runs (14 to 22 atoms): 15 to 38 s each on 8 vCPUs (AMD EPYC, Intel Xeon).", "HSE06-D3(BJ) single point of a molecule in the DFT code, with a search for lower electronic states, 2 runs (22 atoms): 17 to 21 s each on one H200.", "ωB97M-V single point of a molecule in the DFT code, with a search for lower electronic states, 3 runs (14 to 22 atoms): 18 to 19 s each on one H200.", "HSE06-D3(BJ) single point of a molecule in the DFT code, with a search for lower electronic states, 2 runs (14 atoms): 38 to 79 s each on 8 vCPUs (AMD EPYC, Intel Xeon).", "ωB97M-V single point of a molecule in the DFT code, with a search for lower electronic states (14 atoms): 200 s on 8 vCPUs (Intel Xeon).", "rev-vdW-DF2 single point, with a search for lower electronic states, 3 runs (104 to 112 atoms): 32 to 157 s each on 16 vCPUs (AMD EPYC, Intel Xeon).", "RPBE single point, with a search for lower electronic states, 3 runs (104 to 112 atoms): 19 to 103 s each on 16 vCPUs (AMD EPYC, Intel Xeon).", "HSE06-D3(BJ) single point, with a search for lower electronic states (104 atoms): 16 s on one H200.", "ωB97M-V single point, with a search for lower electronic states (104 atoms): 29 s on one H200.", "rev-vdW-DF2 single points on 6 structures in the DFT code, with a search for lower electronic states (126 atoms): 394 s on 16 vCPUs (AMD EPYC).", "RPBE single points on 6 structures in the DFT code, with a search for lower electronic states (126 atoms): 641 s on 16 vCPUs (Intel Xeon).", "HSE06-D3(BJ) single points on 6 structures in the DFT code, with a search for lower electronic states (126 atoms): 90 s on one H100.", "ωB97M-V single points on 6 structures in the DFT code, with a search for lower electronic states (126 atoms): 176 s on one H100.", "r²SCAN+rVV10 force constants by finite differences in the DFT code, 7 runs (104 to 126 atoms): 197 to 1,553 s each on 16 vCPUs (AMD EPYC, Intel Xeon).", "r²SCAN+rVV10 force constants by finite differences in the DFT code, 2 runs (14 to 22 atoms): 302 to 356 s each on 8 vCPUs (AMD EPYC, Intel Xeon).", "search for bound states with the learned potential PET-MAD and D3(BJ) (126 atoms): 369 s on 16 vCPUs (AMD EPYC).", "HSE06-D3(BJ) single point, with a search for lower electronic states, 2 runs (104 to 112 atoms): 127 to 244 s each on 16 vCPUs (AMD EPYC, Intel Xeon).", "ωB97M-V single point, with a search for lower electronic states, 2 runs (104 to 112 atoms): 360 to 1,272 s each on 16 vCPUs (AMD EPYC, Intel Xeon).", "search for low forms with the learned potential PET-MAD and D3(BJ) (112 atoms): 1,387 s on 16 vCPUs (AMD EPYC).", "r²SCAN+rVV10 relaxation of a molecule in the DFT code, with the learned potential OrbMol-v2 choosing the steps, 2 runs (14 to 22 atoms): 19 to 61 s each on 16 vCPUs (AMD EPYC).", "a run of the DFT code that needed more memory (14 atoms): 55 s on 8 vCPUs (AMD EPYC).", "single points of a molecule or a capped cluster in HSE06-D3(BJ), ωB97M-V, r²SCAN+rVV10, in a triple-zeta basis, in the DFT code, 9 runs (8 to 30 atoms): 5 to 56 s each on 8 vCPUs (AMD EPYC, AMD EPYC 9755, Intel Xeon).", "CCSD(T) of a molecule or a capped cluster in a triple-zeta basis, with MP2 in a quadruple-zeta one, in the DFT code, 2 runs (8 to 14 atoms): 16 to 113 s each on 8 vCPUs (AMD EPYC, Intel Xeon).", "CCSD(T) of a molecule or a capped cluster in a triple-zeta basis, with MP2 in a quadruple-zeta one, in the DFT code, 2 runs (16 to 22 atoms): 37 to 153 s each on 16 vCPUs (AMD EPYC, Intel Xeon).", "CCSD(T) of a molecule or a capped cluster in a triple-zeta basis, with MP2 in a quadruple-zeta one, in the DFT code, 5 runs (30 atoms): 179 to 339 s each on 32 vCPUs (AMD EPYC, AMD EPYC 9755)."]}